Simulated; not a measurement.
{"material": "GdB₆ on Si(001)", "family": "metallic compounds on silicon and germanium", "design": {"semiconductor": "Si", "face": "(001)", "contact": "GdB6"}, "name": "GdB₆ on Si(001)", "semiconductor": "Si", "semiconductor_face": "(001)", "contact": "GdB6", "contact_structure": "relaxed from COD 1009053", "contact_space_group": "Pm-3m", "spin": "none, so any magnetic order is left out", "terminating_element": null, "segregated_element": null, "method": "Periodic cells of alternating semiconductor and contact, each with two interfaces and its own orientation of the contact, which takes the strain. The learned potential PET-MAD chose each cell's endings and arrangement. Our DFT code then relaxed all but the semiconductor's middle in r²SCAN (PAW, 480 eV). A barrier joins r²SCAN's Fermi level to the bulk's HSE06 band edges through the electrostatic potential in that middle, with spin–orbit coupling in the valence edge. It and the interface energy are means of the cell's two interfaces. The interface energy is against the bulk semiconductor and the strained contact, whose strain energy is the learned potential's, at the chemical potentials given, which are in the middle of any range that is left free, and against the pure element for any added atoms. That with no reservoir has each cell at the potentials that favour it least, of those that the two crystals allow. A relaxation has settled once its forces are under 0.12 eV/Å and the next step promises under 0.03 eV, or once they are under 0.35 eV/Å and two steps have gained under 0.03 eV.", "check_against_measurements": {"summary": "This method failed its comparison with measurements on such contacts. Against published barriers of 12 compound contacts on Si and Ge, half of them sputtered nitrides and most with one reading, it was 0.30 eV off (root mean square). The difference between two contacts was 0.36 eV off, which is worse than the 0.26 eV of predicting none, and had the right sign in only 7 of 18 pairs that differ by 0.2 eV or more. Three of the nitrides, including the worst miss, had an amorphous layer at the interface, which the calculation lacks, but it fails without them too. SiGe and interface energies are unchecked. So these values are this method's, and aren't known to be a real contact's.", "properties": {}}, "known_limit": "Where our DFT code holds a lanthanide's 4f shell in the core, it uses pslibrary's PAW files with an added f projector. That projector was set by agreement with VASP, so a repeat in VASP isn't wholly independent.", "notes": ["the 4f electrons of Gd are held in the core, as for a trivalent atom", "every interface is clean and at 0 K; the search lets the outer 3 to 4 Å of each crystal mix, which for a reactive metal can take up most or all of the contact, as that may be only 11 Å thick", "the search is short and can miss the lowest arrangement, and the barriers have no image lowering or band bending", "the k-mesh is shifted to leave out the zone's centre, so states at a band's very edge aren't sampled; a negative barrier means that the Fermi level lies in the band, and its size is rough", "VASP supplied the band edges' small steps from the k-mesh to the true extrema, and the spin–orbit shift", "the learned potential was given Y in place of Gd"], "electron_barrier_eV": 0.21, "hole_barrier_eV": 0.91, "hse06_band_gap_eV": 1.12, "interface_energy_J_per_m2": 1.31, "interface_energy_with_no_reservoir_J_per_m2": 1.52, "values_are": "means over the cells", "cells_without_a_result": 0, "barrier_standard_error_eV": 0.1, "barrier_standard_error_is": "from the 0.14 eV by which such a contact's cells usually scatter", "chemical_potentials_against_the_elements_eV": {"Si": 0.0, "Gd": -1.75, "B": -0.29}, "cells": [{"contact_face": "(110)", "contact_strains_percent": [-0.4, -6.1], "area_angstrom2": 88.8, "formula": "B110Gd21Si103", "electron_barrier_eV": 0.2, "hole_barrier_eV": 0.92, "interface_energy_J_per_m2": 1.56, "k_mesh": [6, 2, 1], "largest_force_eV_per_angstrom": 0.192, "relaxation_settled": true, "thickest_mixed_layer_angstrom": 0.7, "contact_atoms": 131, "contact_atoms_over_3.6_angstrom_from_the_semiconductors": 86, "structure_from_the_learned_potential": {"lattice_angstrom": [[3.846, 3.846, 0.0], [-11.539, 11.539, 0.0], [1.671, -1.714, 37.842]], "species": ["Gd", "Gd", "Gd", "Gd", "B", "B", "B", "B", "B", "B", "B", "B", "B", "B", "B", "B", "B", "B", "B", "B", "B", "B", "B", "B", "B", "B", "B", "B", "B", "Gd", "Gd", "B", "Gd", "Gd", "B", "B", "B", "B", "Si", "Si", "Si", "Si", "Si", "Si", "Si", "Si", "Si", "Si", "Si", "Si", "Si", "Si", "Si", "Si", "Si", "Si", "Si", "Si", "Si", "Si", "Si", "Si", "Si", "Si", "Si", "Si", "Si", "Si", "Si", "Si", "Si", "Si", "Si", "Si", "Si", "Si", "Si", "Si", "Si", "Si", "Si", "Si", "Si", "Si", "Si", "Si", "Si", "Si", "Si", "Si", "Si", "Si", "Si", "Si", "Si", "Si", "Si", "Si", "Si", "Si", "Si", "Si", "Si", "Si", "Si", "Si", "Si", "Si", "Si", "Si", "Si", "Si", "Si", "Si", "Si", "Si", "Si", "Si", "Si", "Si", "Si", "Si", "Si", "Si", "Si", "Si", "Si", "Si", "Si", "Si", "Si", "Si", "Si", "Si", "Si", "Si", "Si", "Si", "Gd", "Si", "Si", "Si", "B", "B", "B", "B", "B", "B", "B", "B", "B", "B", "B", "B", "B", "B", "B", "B", "Gd", "Gd", "Gd", "Gd", "B", "B", "B", "B", "B", "B", "B", "B", "B", "B", "B", "B", "B", "B", "B", "B", "B", "B", "B", "B", "Gd", "Gd", "Gd", "Gd", "B", "B", "B", "B", "B", "B", "B", "B", "B", "B", "B", "B", "B", "B", "B", "B", "B", "B", "B", "B", "B", "B", "B", "B", "Gd", "Gd", "Gd", "Gd", "B", "B", "B", "B", "B", "B", "B", "B", "B", "B", "B", "B", "B", "B", "B", "B", "B", "B", "B", "B"], "cartesian_positions_angstrom": [[-7.012, 12.64, -16.085], [-3.8, 9.879, -15.988], [-0.977, 6.945, -16.065], [1.814, 3.941, -15.631], [-9.425, 11.24, -15.945], [-5.205, 7.449, -15.91], [-0.69, 2.672, -15.892], [-6.359, 8.587, -15.871], [-8.281, 10.088, -15.869], [0.421, 1.477, -15.888], [-2.416, 4.434, -15.871], [-3.518, 5.658, -15.824], [-2.18, 2.888, -15.008], [-10.851, 11.474, -15.003], [-5.034, 5.967, -14.993], [-9.621, 12.73, -15.024], [-3.789, 7.195, -14.929], [-6.783, 10.099, -14.966], [-0.958, 4.151, -14.961], [-7.858, 8.608, -14.932], [-6.254, 11.319, -13.885], [-4.515, 11.27, -13.706], [-2.033, 9.325, -13.661], [-7.555, 14.448, -13.655], [0.999, 6.034, -13.642], [-8.849, 13.295, -13.662], [-3.302, 8.124, -13.558], [-0.316, 4.87, -13.577], [-3.574, 9.873, -13.386], [-0.098, 1.996, -13.373], [-5.825, 8.149, -13.358], [-7.229, 12.681, -13.391], [-8.858, 10.571, -13.329], [-2.981, 5.022, -13.296], [-0.564, 6.561, -13.223], [-1.661, 7.734, -13.155], [1.309, 4.502, -12.963], [2.397, 3.269, -12.93], [-4.433, 11.471, -11.589], [-7.629, 15.161, -11.575], [-6.802, 11.769, -11.56], [-0.163, 4.114, -11.546], [-3.247, 7.684, -11.466], [-0.793, 7.559, -11.247], [-7.63, 9.691, -10.418], [-0.002, 1.934, -10.375], [-3.817, 5.718, -10.24], [-3.844, 9.616, -10.23], [-7.569, 13.433, -10.068], [-0.123, 5.756, -9.974], [1.914, 1.908, -8.919], [-1.887, 1.936, -8.885], [-5.782, 9.596, -8.906], [-5.767, 5.842, -8.876], [-9.464, 9.69, -8.824], [-2.031, 5.69, -8.687], [1.934, 3.835, -7.538], [-5.726, 11.549, -7.534], [-1.962, 7.724, -7.492], [-5.786, 7.722, -7.48], [-9.589, 11.584, -7.468], [-1.937, 3.773, -7.402], [-7.696, 7.683, -6.119], [-7.655, 11.559, -6.135], [-3.883, 3.831, -6.107], [-3.863, 7.712, -6.117], [-11.539, 11.534, -6.136], [0.027, 3.843, -6.12], [-7.693, 9.616, -4.76], [-7.693, 13.462, -4.76], [-3.846, 5.77, -4.76], [-3.846, 9.616, -4.76], [0.0, 1.923, -4.76], [0.0, 5.77, -4.76], [-5.77, 5.77, -3.4], [-5.77, 9.616, -3.4], [-1.923, 1.923, -3.4], [-1.923, 5.77, -3.4], [-9.616, 9.616, -3.4], [-9.616, 13.462, -3.4], [-5.77, 7.693, -2.04], [-5.77, 11.539, -2.04], [-1.923, 3.846, -2.04], [-1.923, 7.693, -2.04], [-9.616, 11.539, -2.04], [1.923, 3.846, -2.04], [-3.846, 3.846, -0.68], [-3.846, 7.693, -0.68], [-11.539, 11.539, -0.68], [0.0, 3.846, -0.68], [-7.693, 7.693, -0.68], [-7.693, 11.539, -0.68], [-3.846, 5.77, 0.68], [-3.846, 9.616, 0.68], [0.0, 1.923, 0.68], [0.0, 5.77, 0.68], [-7.693, 9.616, 0.68], [-7.693, 13.462, 0.68], [-1.923, 1.923, 2.04], [-1.923, 5.77, 2.04], [-9.616, 9.616, 2.04], [-9.616, 13.462, 2.04], [-5.77, 5.77, 2.04], [-5.77, 9.616, 2.04], [-1.923, 3.846, 3.4], [-1.923, 7.693, 3.4], [-9.616, 11.539, 3.4], [1.923, 3.846, 3.4], [-5.77, 7.693, 3.4], [-5.77, 11.539, 3.4], [-11.539, 11.539, 4.76], [0.0, 3.846, 4.76], [-7.693, 7.693, 4.76], [-7.693, 11.539, 4.76], [-3.846, 3.846, 4.76], [-3.846, 7.693, 4.76], [0.017, 1.909, 6.127], [-0.018, 5.775, 6.057], [-7.685, 9.637, 6.15], [-7.668, 13.449, 6.083], [-3.859, 5.754, 6.201], [-3.865, 9.627, 6.125], [-1.962, 1.953, 7.387], [-9.555, 13.409, 7.463], [-5.761, 9.725, 7.528], [-1.838, 5.731, 7.506], [-2.012, 9.578, 7.564], [-5.803, 13.432, 7.503], [1.861, 3.882, 8.685], [-5.945, 7.764, 8.781], [-1.822, 3.77, 8.867], [-1.853, 7.605, 8.932], [-6.023, 11.598, 8.972], [-9.772, 11.475, 8.966], [-7.845, 8.238, 10.056], [-0.222, 0.892, 10.086], [-3.716, 4.168, 10.135], [0.152, 3.162, 10.114], [-8.043, 13.438, 10.252], [-3.091, 6.35, 10.573], [-8.522, 10.41, 10.778], [-5.201, 7.5, 10.95], [1.241, 3.248, 11.868], [2.701, 4.304, 11.876], [-0.292, 7.329, 11.965], [-3.004, 10.267, 12.032], [-7.325, 11.67, 12.012], [-6.058, 13.124, 12.022], [-4.322, 8.995, 12.045], [-1.643, 6.199, 12.054], [-0.032, 5.848, 12.777], [1.179, 4.725, 12.734], [2.747, 2.827, 12.784], [-4.578, 10.492, 12.866], [-5.786, 11.596, 12.846], [-7.618, 13.216, 12.855], [-2.84, 8.787, 12.961], [-1.678, 7.648, 12.986], [-7.036, 9.021, 13.064], [-1.355, 3.368, 13.218], [-10.087, 11.917, 13.269], [-4.159, 6.226, 13.38], [1.325, 3.225, 13.641], [2.599, 4.369, 13.647], [-0.194, 7.307, 13.742], [-7.271, 11.786, 13.754], [-6.131, 13.036, 13.768], [-1.418, 6.135, 13.804], [-3.138, 10.243, 13.8], [-4.315, 9.039, 13.807], [0.668, 2.51, 14.98], [-0.545, 1.229, 14.986], [-3.343, 4.17, 15.053], [-7.987, 11.095, 15.03], [-9.239, 9.896, 15.047], [-5.035, 8.296, 15.079], [-6.256, 7.064, 15.085], [-2.115, 5.418, 15.104], [-3.621, 5.651, 15.974], [-6.539, 8.527, 15.942], [-9.451, 11.386, 15.92], [-0.787, 2.731, 15.894], [-2.273, 8.139, 16.282], [-5.217, 11.033, 15.642], [-8.073, 13.862, 16.246], [0.576, 5.265, 16.139], [-1.891, 3.907, 15.948], [-4.777, 6.809, 15.981], [-7.728, 9.632, 15.905], [0.954, 1.014, 15.872], [-2.158, 5.374, 16.85], [-5.056, 8.292, 16.82], [-7.975, 11.111, 16.767], [0.697, 2.475, 16.745], [-3.373, 4.167, 16.802], [-6.255, 7.057, 16.83], [-9.199, 9.911, 16.797], [-0.511, 1.247, 16.748], [-0.229, 7.315, 18.073], [-3.099, 10.172, 18.109], [-6.064, 13.044, 18.068], [2.654, 4.373, 18.035], [-1.444, 6.089, 18.116], [-4.324, 8.965, 18.092], [-7.262, 11.813, 18.035], [1.409, 3.168, 18.039], [-1.679, 7.569, 18.997], [-4.587, 10.443, 18.936], [-7.546, 13.265, 18.948], [1.176, 4.663, 18.896], [-4.159, 6.234, 19.268], [-7.123, 9.097, 18.627], [-10.004, 11.907, 19.292], [-1.303, 3.308, 18.66], [0.068, 5.837, 18.923], [-2.86, 8.689, 18.994], [-5.776, 11.557, 18.894], [2.874, 2.898, 18.942], [-0.148, 7.325, 19.82], [-3.12, 10.151, 19.856], [-6.086, 12.991, 19.806], [2.643, 4.402, 19.782], [-1.354, 6.096, 19.857], [-4.385, 8.98, 19.83], [-7.273, 11.758, 19.78], [1.411, 3.194, 19.806], [-2.046, 5.418, 21.148], [-5.118, 8.264, 21.096], [-7.985, 11.015, 21.05], [0.74, 2.471, 21.114], [-3.288, 4.222, 21.098], [-6.223, 6.957, 21.145], [-9.235, 9.826, 21.089], [-0.493, 1.259, 21.071]]}, "structure_relaxed_in_r2scan": {"lattice_angstrom": [[3.846, 3.846, 0.0], [-11.539, 11.539, 0.0], [1.635, -1.61, 37.878]], "species": ["Gd", "Gd", "Gd", "Gd", "B", "B", "B", "B", "B", "B", "B", "B", "B", "B", "B", "B", "B", "B", "B", "B", "B", "B", "B", "B", "B", "B", "B", "B", "B", "Gd", "Gd", "B", "Gd", "Gd", "B", "B", "B", "B", "Si", "Si", "Si", "Si", "Si", "Si", "Si", "Si", "Si", "Si", "Si", "Si", "Si", "Si", "Si", "Si", "Si", "Si", "Si", "Si", "Si", "Si", "Si", "Si", "Si", "Si", "Si", "Si", "Si", "Si", "Si", "Si", "Si", "Si", "Si", "Si", "Si", "Si", "Si", "Si", "Si", "Si", "Si", "Si", "Si", "Si", "Si", "Si", "Si", "Si", "Si", "Si", "Si", "Si", "Si", "Si", "Si", "Si", "Si", "Si", "Si", "Si", "Si", "Si", "Si", "Si", "Si", "Si", "Si", "Si", "Si", "Si", "Si", "Si", "Si", "Si", "Si", "Si", "Si", "Si", "Si", "Si", "Si", "Si", "Si", "Si", "Si", "Si", "Si", "Si", "Si", "Si", "Si", "Si", "Si", "Si", "Si", "Si", "Si", "Si", "Gd", "Si", "Si", "Si", "B", "B", "B", "B", "B", "B", "B", "B", "B", "B", "B", "B", "B", "B", "B", "B", "Gd", "Gd", "Gd", "Gd", "B", "B", "B", "B", "B", "B", "B", "B", "B", "B", "B", "B", "B", "B", "B", "B", "B", "B", "B", "B", "Gd", "Gd", "Gd", "Gd", "B", "B", "B", "B", "B", "B", "B", "B", "B", "B", "B", "B", "B", "B", "B", "B", "B", "B", "B", "B", "B", "B", "B", "B", "Gd", "Gd", "Gd", "Gd", "B", "B", "B", "B", "B", "B", "B", "B", "B", "B", "B", "B", "B", "B", "B", "B", "B", "B", "B", "B"], "cartesian_positions_angstrom": [[-6.881, 12.485, -16.054], [-3.765, 9.72, -16.121], [-0.927, 6.832, -16.119], [1.909, 3.807, -15.769], [-9.306, 11.114, -15.972], [-5.135, 7.275, -15.965], [-0.602, 2.516, -15.931], [-6.299, 8.411, -15.913], [-8.182, 9.945, -15.894], [0.524, 1.323, -15.915], [-2.318, 4.28, -15.894], [-3.426, 5.501, -15.871], [-2.077, 2.734, -15.031], [-10.758, 11.316, -15.039], [-4.945, 5.815, -15.036], [-9.526, 12.588, -15.047], [-3.696, 7.047, -14.986], [-6.668, 9.93, -15.03], [-0.842, 4.002, -14.992], [-7.794, 8.445, -14.974], [-6.155, 11.067, -13.88], [-4.421, 11.131, -13.66], [-1.874, 9.176, -13.67], [-7.466, 14.268, -13.707], [1.151, 5.882, -13.628], [-8.754, 13.129, -13.673], [-3.143, 7.956, -13.608], [-0.173, 4.697, -13.603], [-3.401, 9.72, -13.437], [0.032, 1.848, -13.393], [-5.723, 8.059, -13.381], [-7.14, 12.509, -13.363], [-8.764, 10.411, -13.307], [-2.869, 4.893, -13.333], [-0.403, 6.404, -13.286], [-1.482, 7.579, -13.247], [1.443, 4.353, -12.948], [2.531, 3.1, -12.959], [-4.444, 11.557, -11.562], [-7.384, 15.09, -11.596], [-6.798, 11.756, -11.5], [-0.093, 4.02, -11.56], [-3.218, 7.676, -11.47], [-0.828, 7.566, -11.259], [-7.653, 9.723, -10.339], [0.002, 1.852, -10.363], [-3.834, 5.724, -10.233], [-3.854, 9.65, -10.246], [-7.601, 13.422, -10.052], [-0.105, 5.726, -10.04], [1.896, 1.898, -8.899], [-1.896, 1.922, -8.9], [-5.774, 9.605, -8.883], [-5.781, 5.837, -8.871], [-9.5, 9.695, -8.793], [-2.009, 5.671, -8.725], [1.918, 3.835, -7.537], [-5.729, 11.555, -7.513], [-1.951, 7.707, -7.515], [-5.777, 7.721, -7.47], [-9.596, 11.584, -7.442], [-1.936, 3.766, -7.415], [-7.693, 7.685, -6.114], [-7.656, 11.556, -6.124], [-3.881, 3.828, -6.115], [-3.848, 7.706, -6.123], [-11.553, 11.534, -6.133], [0.021, 3.844, -6.12], [-7.693, 9.616, -4.76], [-7.693, 13.462, -4.76], [-3.846, 5.77, -4.76], [-3.846, 9.616, -4.76], [0.0, 1.923, -4.76], [0.0, 5.77, -4.76], [-5.77, 5.77, -3.4], [-5.77, 9.616, -3.4], [-1.923, 1.923, -3.4], [-1.923, 5.77, -3.4], [-9.616, 9.616, -3.4], [-9.616, 13.462, -3.4], [-5.77, 7.693, -2.04], [-5.77, 11.539, -2.04], [-1.923, 3.846, -2.04], [-1.923, 7.693, -2.04], [-9.616, 11.539, -2.04], [1.923, 3.846, -2.04], [-3.846, 3.846, -0.68], [-3.846, 7.693, -0.68], [-11.539, 11.539, -0.68], [0.0, 3.846, -0.68], [-7.693, 7.693, -0.68], [-7.693, 11.539, -0.68], [-3.846, 5.77, 0.68], [-3.846, 9.616, 0.68], [0.0, 1.923, 0.68], [0.0, 5.77, 0.68], [-7.693, 9.616, 0.68], [-7.693, 13.462, 0.68], [-1.923, 1.923, 2.04], [-1.923, 5.77, 2.04], [-9.616, 9.616, 2.04], [-9.616, 13.462, 2.04], [-5.77, 5.77, 2.04], [-5.77, 9.616, 2.04], [-1.923, 3.846, 3.4], [-1.923, 7.693, 3.4], [-9.616, 11.539, 3.4], [1.923, 3.846, 3.4], [-5.77, 7.693, 3.4], [-5.77, 11.539, 3.4], [-11.539, 11.539, 4.76], [0.0, 3.846, 4.76], [-7.693, 7.693, 4.76], [-7.693, 11.539, 4.76], [-3.846, 3.846, 4.76], [-3.846, 7.693, 4.76], [0.018, 1.91, 6.12], [-0.014, 5.776, 6.058], [-7.684, 9.633, 6.148], [-7.658, 13.454, 6.089], [-3.867, 5.753, 6.194], [-3.868, 9.622, 6.117], [-1.952, 1.956, 7.392], [-9.562, 13.395, 7.456], [-5.754, 9.723, 7.521], [-1.848, 5.716, 7.489], [-2.018, 9.583, 7.553], [-5.788, 13.431, 7.515], [1.852, 3.878, 8.695], [-5.957, 7.763, 8.776], [-1.788, 3.773, 8.87], [-1.845, 7.599, 8.898], [-6.049, 11.586, 8.959], [-9.767, 11.484, 8.976], [-7.878, 8.294, 10.006], [-0.228, 0.876, 10.084], [-3.703, 4.148, 10.109], [0.177, 3.136, 10.162], [-8.031, 13.415, 10.279], [-3.061, 6.331, 10.532], [-8.443, 10.41, 10.769], [-5.219, 7.443, 10.94], [1.362, 3.123, 11.886], [2.75, 4.258, 11.877], [-0.252, 7.259, 11.932], [-2.912, 10.167, 12.035], [-7.257, 11.643, 12.008], [-5.943, 13.105, 12.01], [-4.276, 8.908, 12.035], [-1.598, 6.148, 11.992], [0.019, 5.754, 12.726], [1.226, 4.634, 12.732], [2.883, 2.802, 12.842], [-4.51, 10.409, 12.828], [-5.701, 11.531, 12.804], [-7.491, 13.192, 12.876], [-2.785, 8.693, 12.963], [-1.63, 7.562, 12.966], [-7.046, 9.004, 13.126], [-1.262, 3.242, 13.152], [-9.988, 11.865, 13.19], [-4.128, 6.166, 13.334], [1.411, 3.145, 13.66], [2.678, 4.333, 13.656], [-0.142, 7.227, 13.704], [-7.167, 11.735, 13.757], [-5.994, 12.963, 13.747], [-1.383, 6.031, 13.737], [-3.08, 10.167, 13.79], [-4.263, 8.956, 13.792], [0.751, 2.436, 14.979], [-0.469, 1.189, 14.971], [-3.294, 4.09, 15.015], [-7.888, 11.037, 15.031], [-9.127, 9.822, 15.034], [-4.991, 8.23, 15.07], [-6.212, 7.003, 15.076], [-2.079, 5.336, 15.043], [-3.571, 5.581, 15.927], [-6.479, 8.461, 15.962], [-9.382, 11.32, 15.882], [-0.712, 2.674, 15.878], [-2.232, 8.082, 15.918], [-5.139, 10.947, 15.934], [-8.047, 13.82, 15.778], [0.653, 5.181, 15.78], [-1.835, 3.839, 15.911], [-4.725, 6.734, 15.953], [-7.654, 9.582, 15.939], [1.017, 0.937, 15.855], [-2.092, 5.32, 16.791], [-4.994, 8.207, 16.813], [-7.926, 11.069, 16.77], [0.773, 2.405, 16.739], [-3.316, 4.095, 16.768], [-6.207, 6.985, 16.821], [-9.141, 9.855, 16.781], [-0.449, 1.18, 16.731], [-0.178, 7.257, 18.049], [-3.065, 10.115, 18.097], [-6.005, 12.988, 18.058], [2.708, 4.318, 18.028], [-1.39, 6.036, 18.072], [-4.286, 8.9, 18.083], [-7.214, 11.767, 18.044], [1.474, 3.111, 18.039], [-1.639, 7.509, 18.955], [-4.554, 10.373, 18.942], [-7.477, 13.228, 18.933], [1.229, 4.607, 18.89], [-4.146, 6.158, 19.092], [-7.073, 8.999, 19.04], [-9.954, 11.882, 19.166], [-1.265, 3.277, 18.65], [0.108, 5.783, 18.903], [-2.819, 8.631, 18.958], [-5.733, 11.5, 18.911], [2.938, 2.857, 18.926], [-0.115, 7.269, 19.798], [-3.08, 10.085, 19.844], [-6.011, 12.957, 19.796], [2.7, 4.361, 19.777], [-1.333, 6.032, 19.813], [-4.334, 8.9, 19.815], [-7.218, 11.732, 19.788], [1.473, 3.14, 19.803], [-2.01, 5.358, 21.117], [-5.072, 8.191, 21.079], [-7.914, 10.987, 21.063], [0.809, 2.42, 21.118], [-3.253, 4.155, 21.091], [-6.202, 6.909, 21.129], [-9.155, 9.778, 21.085], [-0.438, 1.216, 21.075]]}}, {"contact_face": "(110)", "contact_strains_percent": [-0.4, -6.1], "area_angstrom2": 88.8, "formula": "B120Gd20Si120", "electron_barrier_eV": 0.22, "hole_barrier_eV": 0.9, "interface_energy_J_per_m2": 1.06, "k_mesh": [4, 2, 1], "largest_force_eV_per_angstrom": 0.028, "relaxation_settled": true, "thickest_mixed_layer_angstrom": 0.0, "contact_atoms": 140, "contact_atoms_over_3.6_angstrom_from_the_semiconductors": 88, "structure_from_the_learned_potential": {"lattice_angstrom": [[7.693, 0.0, 0.0], [0.0, 11.539, 0.0], [0.001, -1.938, 42.269]], "species": ["B", "B", "B", "B", "B", "B", "B", "B", "B", "B", "B", "B", "B", "B", "B", "B", "Gd", "Gd", "Gd", "Gd", "B", "B", "B", "B", "B", "B", "B", "B", "B", "B", "B", "B", "B", "B", "B", "B", "Si", "Si", "Si", "Si", "Si", "Si", "Si", "Si", "Si", "Si", "Si", "Si", "Si", "Si", "Si", "Si", "Si", "Si", "Si", "Si", "Si", "Si", "Si", "Si", "Si", "Si", "Si", "Si", "Si", "Si", "Si", "Si", "Si", "Si", "Si", "Si", "Si", "Si", "Si", "Si", "Si", "Si", "Si", "Si", "Si", "Si", "Si", "Si", "Si", "Si", "Si", "Si", "Si", "Si", "Si", "Si", "Si", "Si", "Si", "Si", "Si", "Si", "Si", "Si", "Si", "Si", "Si", "Si", "Si", "Si", "Si", "Si", "Si", "Si", "Si", "Si", "Si", "Si", "Si", "Si", "Si", "Si", "Si", "Si", "Si", "Si", "Si", "Si", "Si", "Si", "Si", "Si", "Si", "Si", "Si", "Si", "Si", "Si", "Si", "Si", "Si", "Si", "Si", "Si", "Si", "Si", "Si", "Si", "Si", "Si", "Si", "Si", "Si", "Si", "Si", "Si", "Si", "Si", "Si", "Si", "B", "B", "B", "B", "B", "B", "B", "B", "B", "B", "B", "B", "B", "B", "B", "B", "Gd", "Gd", "Gd", "Gd", "B", "B", "B", "B", "B", "B", "B", "B", "B", "B", "B", "B", "B", "B", "B", "B", "B", "B", "B", "B", "Gd", "Gd", "Gd", "Gd", "B", "B", "B", "B", "B", "B", "B", "B", "B", "B", "B", "B", "B", "B", "B", "B", "B", "B", "B", "B", "B", "B", "B", "B", "Gd", "Gd", "Gd", "Gd", "B", "B", "B", "B", "B", "B", "B", "B", "B", "B", "B", "B", "B", "B", "B", "B", "B", "B", "B", "B", "B", "B", "B", "B", "Gd", "Gd", "Gd", "Gd", "B", "B", "B", "B"], "cartesian_positions_angstrom": [[1.925, 8.591, -17.476], [5.773, 6.814, -17.477], [5.77, 8.591, -17.476], [1.924, 6.814, -17.477], [1.928, 2.835, -17.25], [5.764, 2.835, -17.25], [5.775, 1.031, -17.249], [1.918, 1.031, -17.249], [5.775, 5.755, -16.26], [1.927, 5.755, -16.26], [5.774, 9.652, -16.261], [1.928, 9.651, -16.261], [5.766, 4.019, -16.111], [1.92, 11.387, -16.109], [5.781, 11.387, -16.109], [1.933, 4.019, -16.111], [3.847, 7.704, -15.728], [7.694, 7.702, -15.729], [7.683, 1.968, -15.459], [3.837, 1.891, -15.459], [6.926, 4.982, -15.295], [3.08, 10.426, -15.295], [0.776, 4.984, -15.294], [4.623, 10.426, -15.294], [3.08, 4.992, -15.289], [6.927, 10.416, -15.288], [4.622, 4.994, -15.288], [0.776, 10.415, -15.288], [1.926, 5.968, -14.488], [5.77, 9.437, -14.489], [1.932, 9.436, -14.489], [5.78, 5.968, -14.488], [1.929, 4.171, -14.365], [5.772, 4.171, -14.365], [5.778, 11.234, -14.363], [1.929, 11.234, -14.364], [1.929, 7.702, -13.25], [5.775, 7.702, -13.25], [5.777, 0.734, -12.686], [1.931, 3.131, -12.689], [5.777, 3.131, -12.688], [1.93, 0.734, -12.686], [3.852, 7.7, -11.815], [0.006, 7.703, -11.815], [3.853, 0.168, -11.445], [7.699, 0.169, -11.445], [3.853, 3.693, -11.445], [7.7, 3.694, -11.445], [3.851, 9.61, -10.358], [3.85, 5.79, -10.357], [7.697, 5.791, -10.358], [7.696, 9.612, -10.357], [3.851, 1.929, -9.938], [7.698, 1.931, -9.938], [1.927, 5.793, -8.951], [5.774, 5.792, -8.95], [5.773, 9.604, -8.95], [1.927, 9.603, -8.951], [1.928, 1.928, -8.653], [5.774, 1.928, -8.653], [1.926, 7.698, -7.548], [5.772, 7.698, -7.548], [1.925, 11.472, -7.46], [5.772, 11.472, -7.459], [5.772, 3.922, -7.459], [1.925, 3.923, -7.46], [3.848, -0.027, -6.109], [3.848, 3.875, -6.109], [3.848, 7.693, -6.158], [0.002, -0.027, -6.109], [0.002, 3.875, -6.109], [0.002, 7.694, -6.158], [3.846, 1.923, -4.76], [3.846, 5.77, -4.76], [3.846, 9.616, -4.76], [0.0, 1.923, -4.76], [0.0, 5.77, -4.76], [0.0, 9.616, -4.76], [5.77, 9.616, -3.4], [5.77, 1.923, -3.4], [5.77, 5.77, -3.4], [1.923, 9.616, -3.4], [1.923, 1.923, -3.4], [1.923, 5.77, -3.4], [5.77, 11.539, -2.04], [5.77, 3.846, -2.04], [5.77, 7.693, -2.04], [1.923, 11.539, -2.04], [1.923, 3.846, -2.04], [1.923, 7.693, -2.04], [0.0, 7.693, -0.68], [0.0, 0.0, -0.68], [0.0, 3.846, -0.68], [3.846, 7.693, -0.68], [3.846, 0.0, -0.68], [3.846, 3.846, -0.68], [0.0, 9.616, 0.68], [0.0, 1.923, 0.68], [0.0, 5.77, 0.68], [3.846, 9.616, 0.68], [3.846, 1.923, 0.68], [3.846, 5.77, 0.68], [1.923, 5.77, 2.04], [1.923, 9.616, 2.04], [1.923, 1.923, 2.04], [5.77, 5.77, 2.04], [5.77, 9.616, 2.04], [5.77, 1.923, 2.04], [1.923, 7.693, 3.4], [1.923, 11.539, 3.4], [1.923, 3.846, 3.4], [5.77, 7.693, 3.4], [5.77, 11.539, 3.4], [5.77, 3.846, 3.4], [3.846, 3.846, 4.76], [3.846, 7.693, 4.76], [3.846, 0.0, 4.76], [0.0, 3.846, 4.76], [0.0, 7.693, 4.76], [0.0, 0.0, 4.76], [3.845, 5.769, 6.158], [3.845, 9.588, 6.109], [3.844, 1.95, 6.108], [7.691, 5.769, 6.157], [7.691, 9.588, 6.108], [7.69, 1.951, 6.108], [5.766, 1.991, 7.459], [5.768, 9.539, 7.459], [1.92, 9.54, 7.46], [1.92, 1.991, 7.459], [5.768, 5.766, 7.548], [1.921, 5.765, 7.547], [1.919, 11.535, 8.651], [5.765, 11.534, 8.651], [5.765, 7.67, 8.952], [5.766, 3.86, 8.951], [1.921, 7.67, 8.951], [1.919, 3.86, 8.951], [3.841, 11.531, 9.936], [7.687, 11.531, 9.936], [3.842, 7.672, 10.359], [7.69, 7.674, 10.356], [7.688, 3.852, 10.357], [3.842, 3.851, 10.356], [3.84, 1.753, 11.443], [7.686, 1.754, 11.443], [3.842, 9.769, 11.445], [7.688, 9.77, 11.445], [3.843, 5.759, 11.814], [7.689, 5.763, 11.813], [1.915, 1.191, 12.685], [5.764, 10.334, 12.686], [5.762, 1.191, 12.685], [1.918, 10.334, 12.686], [1.919, 5.76, 13.248], [5.765, 5.76, 13.248], [1.921, 9.292, 14.362], [1.919, 2.23, 14.362], [5.769, 9.292, 14.362], [5.763, 2.229, 14.362], [5.768, 4.025, 14.484], [1.918, 4.025, 14.484], [5.764, 7.495, 14.484], [1.922, 7.495, 14.484], [0.768, 8.476, 15.286], [4.613, 3.05, 15.287], [6.919, 8.475, 15.288], [3.071, 3.048, 15.288], [4.615, 8.482, 15.289], [0.767, 3.044, 15.289], [3.072, 8.48, 15.29], [6.917, 3.042, 15.29], [7.689, -0.004, 15.456], [3.843, 11.494, 15.456], [3.842, 5.761, 15.73], [7.688, 5.76, 15.731], [1.917, 9.445, 16.107], [5.771, 9.445, 16.108], [5.762, 2.077, 16.107], [1.923, 2.077, 16.107], [5.767, 7.707, 16.256], [1.922, 7.707, 16.256], [1.918, 3.814, 16.258], [5.766, 3.814, 16.258], [1.919, 10.629, 17.246], [5.771, 10.629, 17.246], [5.765, 0.892, 17.246], [1.924, 0.892, 17.246], [5.768, 4.874, 17.474], [5.766, 6.648, 17.473], [1.92, 4.874, 17.474], [1.922, 6.648, 17.473], [0.767, 5.765, 18.343], [0.769, 11.535, 18.134], [4.614, 5.761, 18.343], [4.615, 11.528, 18.135], [0.002, 2.843, 18.145], [0.003, 8.685, 18.148], [3.848, 2.844, 18.142], [3.849, 8.686, 18.15], [3.075, 5.76, 18.344], [3.074, 11.528, 18.136], [6.921, 5.764, 18.344], [6.921, 11.535, 18.136], [1.923, 6.649, 19.191], [1.923, 0.864, 19.025], [5.766, 6.649, 19.191], [5.766, 0.864, 19.025], [1.92, 4.875, 19.192], [1.92, 10.659, 19.025], [5.77, 4.875, 19.192], [5.77, 10.659, 19.025], [1.923, 1.95, 20.238], [1.925, 7.836, 20.275], [5.766, 1.95, 20.238], [5.767, 7.836, 20.275], [1.919, 3.688, 20.276], [1.921, 9.576, 20.24], [5.77, 3.688, 20.276], [5.771, 9.576, 20.24], [0.766, 2.804, 21.132], [0.767, 8.717, 21.132], [4.612, 2.81, 21.131], [4.614, 8.722, 21.133], [0.004, 11.541, 21.124], [0.003, 5.774, 21.135], [3.85, 11.539, 21.124], [3.85, 5.768, 21.136], [3.076, 2.809, 21.132], [3.078, 8.722, 21.134], [6.923, 2.804, 21.134], [6.924, 8.717, 21.133], [1.92, 3.689, 21.991], [1.92, 9.577, 22.026], [5.769, 3.689, 21.991], [5.772, 9.577, 22.026], [1.925, 1.949, 22.026], [1.925, 7.837, 21.991], [5.766, 1.949, 22.026], [5.768, 7.837, 21.991], [1.92, 10.662, 23.24], [1.924, 4.877, 23.074], [5.773, 10.662, 23.24], [5.772, 4.877, 23.074], [1.927, 0.865, 23.241], [1.927, 6.65, 23.075], [5.767, 0.865, 23.241], [5.771, 6.65, 23.075], [0.771, 11.541, 24.129], [0.772, 5.767, 23.922], [4.617, 11.528, 24.129], [4.618, 5.764, 23.922], [0.006, 8.689, 24.116], [0.006, 2.847, 24.113], [3.853, 8.689, 24.111], [3.852, 2.846, 24.118], [3.076, 11.527, 24.131], [3.079, 5.763, 23.922], [6.922, 11.541, 24.131], [6.926, 5.766, 23.922]]}, "structure_relaxed_in_r2scan": {"lattice_angstrom": [[7.693, 0.0, 0.0], [0.0, 11.539, 0.0], [-0.001, -1.928, 42.434]], "species": ["B", "B", "B", "B", "B", "B", "B", "B", "B", "B", "B", "B", "B", "B", "B", "B", "Gd", "Gd", "Gd", "Gd", "B", "B", "B", "B", "B", "B", "B", "B", "B", "B", "B", "B", "B", "B", "B", "B", "Si", "Si", "Si", "Si", "Si", "Si", "Si", "Si", "Si", "Si", "Si", "Si", "Si", "Si", "Si", "Si", "Si", "Si", "Si", "Si", "Si", "Si", "Si", "Si", "Si", "Si", "Si", "Si", "Si", "Si", "Si", "Si", "Si", "Si", "Si", "Si", "Si", "Si", "Si", "Si", "Si", "Si", "Si", "Si", "Si", "Si", "Si", "Si", "Si", "Si", "Si", "Si", "Si", "Si", "Si", "Si", "Si", "Si", "Si", "Si", "Si", "Si", "Si", "Si", "Si", "Si", "Si", "Si", "Si", "Si", "Si", "Si", "Si", "Si", "Si", "Si", "Si", "Si", "Si", "Si", "Si", "Si", "Si", "Si", "Si", "Si", "Si", "Si", "Si", "Si", "Si", "Si", "Si", "Si", "Si", "Si", "Si", "Si", "Si", "Si", "Si", "Si", "Si", "Si", "Si", "Si", "Si", "Si", "Si", "Si", "Si", "Si", "Si", "Si", "Si", "Si", "Si", "Si", "Si", "Si", "B", "B", "B", "B", "B", "B", "B", "B", "B", "B", "B", "B", "B", "B", "B", "B", "Gd", "Gd", "Gd", "Gd", "B", "B", "B", "B", "B", "B", "B", "B", "B", "B", "B", "B", "B", "B", "B", "B", "B", "B", "B", "B", "Gd", "Gd", "Gd", "Gd", "B", "B", "B", "B", "B", "B", "B", "B", "B", "B", "B", "B", "B", "B", "B", "B", "B", "B", "B", "B", "B", "B", "B", "B", "Gd", "Gd", "Gd", "Gd", "B", "B", "B", "B", "B", "B", "B", "B", "B", "B", "B", "B", "B", "B", "B", "B", "B", "B", "B", "B", "B", "B", "B", "B", "Gd", "Gd", "Gd", "Gd", "B", "B", "B", "B"], "cartesian_positions_angstrom": [[1.924, 8.576, -17.533], [5.77, 6.811, -17.533], [5.771, 8.576, -17.533], [1.924, 6.811, -17.533], [1.923, 2.822, -17.317], [5.773, 2.822, -17.317], [5.769, 1.026, -17.317], [1.926, 1.025, -17.317], [5.77, 5.738, -16.308], [1.924, 5.738, -16.308], [5.77, 9.649, -16.309], [1.924, 9.649, -16.309], [5.773, 4.006, -16.149], [1.926, 11.381, -16.15], [5.768, 11.381, -16.15], [1.922, 4.006, -16.149], [3.848, 7.694, -15.808], [7.694, 7.694, -15.808], [7.695, 1.908, -15.57], [3.849, 1.93, -15.57], [6.924, 4.982, -15.319], [3.078, 10.406, -15.32], [0.77, 4.982, -15.32], [4.616, 10.406, -15.32], [3.078, 4.978, -15.321], [6.924, 10.409, -15.322], [4.617, 4.978, -15.322], [0.77, 10.41, -15.322], [1.925, 5.958, -14.52], [5.772, 9.43, -14.521], [1.922, 9.43, -14.521], [5.769, 5.958, -14.52], [1.923, 4.171, -14.389], [5.771, 4.171, -14.389], [5.77, 11.217, -14.39], [1.924, 11.217, -14.39], [1.924, 7.694, -13.298], [5.77, 7.694, -13.298], [5.77, 0.715, -12.708], [1.923, 3.132, -12.708], [5.77, 3.132, -12.708], [1.923, 0.715, -12.708], [3.847, 7.695, -11.84], [0.0, 7.694, -11.84], [3.846, 0.159, -11.452], [7.693, 0.158, -11.453], [3.846, 3.69, -11.452], [7.693, 3.689, -11.451], [3.846, 9.598, -10.363], [3.846, 5.79, -10.363], [7.692, 5.789, -10.363], [7.692, 9.598, -10.363], [3.847, 1.924, -9.944], [7.693, 1.923, -9.944], [1.923, 5.788, -8.958], [5.769, 5.788, -8.958], [5.769, 9.6, -8.957], [1.923, 9.6, -8.957], [1.924, 1.924, -8.656], [5.77, 1.924, -8.656], [1.922, 7.694, -7.552], [5.769, 7.693, -7.552], [1.923, 11.466, -7.465], [5.77, 11.466, -7.465], [5.77, 3.921, -7.466], [1.923, 3.921, -7.466], [3.846, -0.028, -6.111], [3.847, 3.876, -6.111], [3.845, 7.693, -6.159], [0.0, -0.028, -6.111], [0.0, 3.876, -6.111], [-0.001, 7.694, -6.159], [3.846, 1.923, -4.76], [3.846, 5.77, -4.76], [3.846, 9.616, -4.76], [0.0, 1.923, -4.76], [0.0, 5.77, -4.76], [0.0, 9.616, -4.76], [5.77, 9.616, -3.4], [5.77, 1.923, -3.4], [5.77, 5.77, -3.4], [1.923, 9.616, -3.4], [1.923, 1.923, -3.4], [1.923, 5.77, -3.4], [5.77, 11.539, -2.04], [5.77, 3.846, -2.04], [5.77, 7.693, -2.04], [1.923, 11.539, -2.04], [1.923, 3.846, -2.04], [1.923, 7.693, -2.04], [0.0, 7.693, -0.68], [0.0, 0.0, -0.68], [0.0, 3.846, -0.68], [3.846, 7.693, -0.68], [3.846, 0.0, -0.68], [3.846, 3.846, -0.68], [0.0, 9.616, 0.68], [0.0, 1.923, 0.68], [0.0, 5.77, 0.68], [3.846, 9.616, 0.68], [3.846, 1.923, 0.68], [3.846, 5.77, 0.68], [1.923, 5.77, 2.04], [1.923, 9.616, 2.04], [1.923, 1.923, 2.04], [5.77, 5.77, 2.04], [5.77, 9.616, 2.04], [5.77, 1.923, 2.04], [1.923, 7.693, 3.4], [1.923, 11.539, 3.4], [1.923, 3.846, 3.4], [5.77, 7.693, 3.4], [5.77, 11.539, 3.4], [5.77, 3.846, 3.4], [3.846, 3.846, 4.76], [3.846, 7.693, 4.76], [3.846, 0.0, 4.76], [0.0, 3.846, 4.76], [0.0, 7.693, 4.76], [0.0, 0.0, 4.76], [3.847, 5.77, 6.155], [3.846, 9.587, 6.108], [3.846, 1.952, 6.108], [7.694, 5.77, 6.155], [7.693, 9.587, 6.108], [7.692, 1.952, 6.107], [5.769, 1.998, 7.458], [5.77, 9.542, 7.458], [1.923, 9.542, 7.458], [1.923, 1.998, 7.458], [5.77, 5.768, 7.546], [1.924, 5.768, 7.546], [1.923, 11.539, 8.646], [5.769, 11.54, 8.646], [5.77, 7.675, 8.947], [5.77, 3.863, 8.95], [1.923, 7.675, 8.947], [1.924, 3.862, 8.95], [3.846, 11.538, 9.933], [7.692, 11.538, 9.933], [3.847, 7.674, 10.351], [7.693, 7.674, 10.352], [7.694, 3.864, 10.354], [3.847, 3.865, 10.355], [3.847, 1.764, 11.44], [7.693, 1.763, 11.44], [3.846, 9.773, 11.44], [7.693, 9.772, 11.44], [3.847, 5.771, 11.827], [7.693, 5.77, 11.827], [1.923, 1.205, 12.694], [5.769, 10.33, 12.695], [5.77, 1.205, 12.694], [1.923, 10.33, 12.695], [1.923, 5.766, 13.283], [5.769, 5.766, 13.283], [1.923, 9.288, 14.373], [1.923, 2.245, 14.372], [5.769, 9.288, 14.373], [5.77, 2.245, 14.372], [5.769, 4.03, 14.503], [1.924, 4.03, 14.503], [5.77, 7.503, 14.503], [1.922, 7.503, 14.503], [0.769, 8.481, 15.304], [4.615, 3.052, 15.304], [6.923, 8.481, 15.304], [3.077, 3.052, 15.304], [4.615, 8.479, 15.303], [0.769, 3.054, 15.302], [3.077, 8.479, 15.302], [6.923, 3.054, 15.302], [7.693, -0.009, 15.554], [3.846, 11.542, 15.554], [3.846, 5.767, 15.789], [7.693, 5.768, 15.789], [1.924, 9.453, 16.131], [5.768, 9.453, 16.131], [5.771, 2.08, 16.131], [1.922, 2.08, 16.131], [5.769, 7.722, 16.29], [1.923, 7.722, 16.29], [1.923, 3.811, 16.29], [5.769, 3.811, 16.29], [1.924, 10.637, 17.295], [5.769, 10.637, 17.295], [5.77, 0.895, 17.295], [1.922, 0.895, 17.295], [5.769, 4.884, 17.511], [5.769, 6.648, 17.511], [1.923, 4.884, 17.511], [1.922, 6.648, 17.511], [0.767, 5.766, 18.392], [0.769, 11.535, 18.194], [4.613, 5.766, 18.393], [4.616, 11.537, 18.194], [-0.0, 2.882, 18.244], [-0.001, 8.653, 18.243], [3.846, 2.881, 18.244], [3.846, 8.653, 18.243], [3.078, 5.766, 18.392], [3.077, 11.537, 18.194], [6.925, 5.766, 18.392], [6.923, 11.535, 18.194], [1.922, 6.65, 19.25], [1.922, 0.869, 19.086], [5.769, 6.65, 19.25], [5.77, 0.869, 19.086], [1.923, 4.882, 19.25], [1.924, 10.663, 19.086], [5.769, 4.882, 19.25], [5.769, 10.663, 19.086], [1.922, 1.96, 20.306], [1.922, 7.836, 20.345], [5.77, 1.96, 20.306], [5.77, 7.836, 20.345], [1.923, 3.696, 20.345], [1.923, 9.572, 20.306], [5.769, 3.696, 20.345], [5.769, 9.572, 20.306], [0.766, 2.814, 21.204], [0.766, 8.719, 21.204], [4.612, 2.813, 21.204], [4.612, 8.717, 21.204], [-0.001, 11.536, 21.175], [-0.001, 5.765, 21.202], [3.846, 11.536, 21.176], [3.846, 5.768, 21.201], [3.08, 2.813, 21.204], [3.08, 8.717, 21.204], [6.926, 2.814, 21.204], [6.926, 8.718, 21.204], [1.923, 3.695, 22.065], [1.924, 9.574, 22.101], [5.769, 3.695, 22.065], [5.769, 9.574, 22.101], [1.922, 1.958, 22.101], [1.923, 7.837, 22.065], [5.77, 1.958, 22.101], [5.77, 7.837, 22.065], [1.924, 10.664, 23.324], [1.923, 4.881, 23.161], [5.769, 10.664, 23.324], [5.769, 4.881, 23.161], [1.922, 0.868, 23.324], [1.923, 6.65, 23.161], [5.771, 0.868, 23.324], [5.77, 6.65, 23.161], [0.77, 11.534, 24.217], [0.768, 5.765, 24.018], [4.616, 11.538, 24.217], [4.614, 5.766, 24.018], [-0.0, 8.656, 24.17], [-0.0, 2.876, 24.168], [3.846, 8.655, 24.17], [3.846, 2.874, 24.169], [3.077, 11.538, 24.217], [3.079, 5.766, 24.018], [6.924, 11.534, 24.217], [6.925, 5.765, 24.018]]}}], "notes_on_the_results": {"notes": ["the search could add or remove atoms at the chemical potentials given, as if from a reservoir, and the interface energy includes what that gained; had the two crystals been their only source, with pure elements left over, the same cells would give 1.52 J/m², or less if those elements reacted in turn"]}, "run_times": ["structure search with the learned potential PET-MAD, 5 runs (156 to 260 atoms): 707 to 1,681 s each on 16 vCPUs (AMD EPYC, Intel Xeon).", "r²SCAN relaxation in our DFT code, 2 runs (234 to 260 atoms): 1,013 to 4,310 s each on 16 vCPUs (AMD EPYC).", "r²SCAN single point in our DFT code, 2 runs (234 to 260 atoms): 575 to 1,725 s each on 16 vCPUs (AMD EPYC, Intel Xeon)."]}